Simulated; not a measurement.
{"formula": "LiMnF4", "space_group": "P2_1/c", "property": "lattice thermal conductivity", "of": {"temperature_K": 600}, "method": {"name": "the phonons' Boltzmann equation with three-phonon, four-phonon and isotope scattering but none by spins, and wave-like tunnelling between branches, on forces from r²SCAN+U", "program": "The DFT code, phono3py 4.13 and FourPhonon 1.3, with our own scripts for the force constants", "known_error": "In our tests near 300 K, some in PBEsol, crystals that were too anharmonic for this method or had imaginary modes came out at 0.3 to 4 times the measured value."}, "notes": ["The crystal is taken as perfectly ordered, and any mixing of its elements on one kind of site, as in a solid solution, would usually lower the conductivity, and greatly if their masses differ widely.", "The forces are those of the ferromagnetic state that was calculated, at 0 K. Heat that the spins carry is left out, and so is their scattering of phonons. That scattering would lower the lattice's part, above all where the spins are disordered. In our test at 300 K, MnF₂, MnO and MnTe, and NiO and Fe₂O₃ with a U, came out at 0.7 to 1.4 times their measured conductivities, but Cr₂O₃ at 3.4 times.", "An element's sites are numbered in the order in which the structure lists them.", "Wavevectors q are in the reciprocal axes of the conventional cell.", "The remaining notes are on the crystal's structure and ground state.", "In our tests on five chlorides and bromides, the gap in r²SCAN with a U was up to 1.5 eV too narrow. We have tested no fluoride, whose gap may be several eV too narrow.", "r²SCAN+U can choose the wrong magnetic order, or give one to a crystal that really has none."], "caution": "Some of these results are doubtful; see the notes after them.", "structure": {"cell": {"a": 5.401, "b": 4.626, "c": 5.716, "beta": 113.51}, "sites": [["Li", "2a", 0, 0, 0], ["Mn", "2d", 0.5, 0, 0.5], ["F", "4e", 0.1735, 0.1852, 0.3575], ["F", "4e", 0.3483, 0.7163, 0.6377]], "relaxed_in": "r²SCAN+U (U = 1.7 eV on Mn)", "starting_structure": "a calculated one from the Open Quantum Materials Database"}, "values": {"conductivity_W_per_m_K": null}, "ground_state": {"method": "r²SCAN+U", "program": "dft", "energy_above_hull_meV_per_atom": 0, "magnetic_order": "ferromagnetic", "kind_of_order_is_decided_in_this_method": false}, "notes_on_the_results": {"notes": ["The conductivity isn't settled, since at 600 K the calculated widths of its phonons are on average 18.0% of their frequencies, counting none as over 100%, and we trust this perturbation theory only up to 8%. Without four-phonon scattering, whose calculated rates are unsure once they are so high, the mean width would be 7.4%. The fitted force constants give no imaginary phonon.", "The solution itself came to 1.67 W/(m K), as a mean over directions. That and the figures below may be far off, and count as no values. In our tests, crystals that were too anharmonic mostly came out at 0.4 to 0.9 times their measured conductivities, but CuI at 4 times. The force constants were fitted to the forces in 118 randomly displaced supercells, with Born charges found by perturbation theory with PBEsol+U, on the crystal as relaxed in that, with a U of 3.9 eV on Mn.", "By direction, the solution came to 1.50 W/(m K) along a, 1.66 along b and 1.92 along c, and its principal values are 1.43, 1.66 and 1.92. The lowest lies 1° from the normal to b and c.", "The heat capacity is 3.60 MJ/(m³ K). In displacements as large as classical thermal motion's, the cubic forces are 26% of the harmonic ones. The strongest bonds set that figure, which says little of a loosely held atom. Over all the modes, most of which carry little heat, the phonons' widths are on average 18.0% of their frequencies, and would be 7.4% without four-phonon scattering. Four-phonon collisions make 23% of the scattering of those that carry the heat.", "Half of the heat is carried by phonons below 84 cm⁻¹, and nine tenths below 448, in a spectrum that reaches 693. Half is carried by free paths of over 2.7 nm, in modes that hold 1.9% of the heat capacity. Half is carried by phonons that are faster than 2.7 km/s, and half by those that live longer than 0.91 ps. These medians follow whichever modes still carry the heat, so more scattering can raise them.", "By frequency, in steps of 100 cm⁻¹ from zero, the shares of the heat are 62, 22, 3, 2, 1 and 6%, with 4% above 600. By branch, counted from the lowest at each wavevector, the first 6 carry 28, 21, 13, 8, 3 and 3%, and the other 30 together 24%.", "These are the 8 modes with the largest shares of the heat on this mesh of 729 wavevectors, each with its number of equivalent wavevectors, its frequency, speed and lifetime, and their joint share: branch 1 at q = (1/9, 1/9, −1/9), ×4, 26 cm⁻¹, 2.4 km/s, 15 ps, 2.2%; branch 3 at q = (1/9, 0, 0), ×2, 41 cm⁻¹, 5.3 km/s, 5.0 ps, 2.0%; branch 2 at q = (0, 0, 1/9), ×2, 28 cm⁻¹, 4.0 km/s, 6.7 ps, 1.4%; branch 3 at q = (0, 1/9, 1/9), ×4, 64 cm⁻¹, 5.4 km/s, 1.8 ps, 1.4%; branch 1 at q = (1/9, 1/9, 0), ×4, 32 cm⁻¹, 3.0 km/s, 5.5 ps, 1.3%; branch 1 at q = (1/9, 1/9, −2/9), ×4, 41 cm⁻¹, 3.4 km/s, 5.4 ps, 1.3%; branch 1 at q = (1/9, 0, −1/9), ×2, 26 cm⁻¹, 3.3 km/s, 7.9 ps, 1.2%; branch 3 at q = (0, 0, 1/9), ×2, 40 cm⁻¹, 5.6 km/s, 2.9 ps, 1.2%. The modes nearest Γ also stand for the longer waves that the mesh misses, so their shares, and those of the lowest frequencies, depend on the mesh. The four-phonon rates are sampled at random, so the lifetime and share of a mode that is scattered mostly that way can be far off.", "It would be 23% higher without four-phonon scattering, the same with one isotope of each element, and the same by relaxation times. Tunnelling between modes gives 37% of it, or 0.62 W/(m K), which is left out of the shares of the heat above. Our own correction for the longest sound waves, which phono3py's mesh samples poorly, gives 6% of the conductivity. In grains of 100 nm, whose walls scatter every phonon, it is 1.61 W/(m K), or 96% as much. That includes 0.62 W/(m K) of tunnelling, which was calculated again with the walls' scattering added to the modes' widths. Of the heat in those grains, tunnelling aside, half is carried below 87 cm⁻¹ and nine tenths below 517, and the lowest three branches carry 61%. With tunnelling, the conductivity within such a grain is 1.44 W/(m K) along a, 1.61 along b and 1.85 along c. Tunnelling isn't calculated again for the mean values without four-phonon scattering and with one isotope of each element, but is held at 0.62 W/(m K).", "By the fitted force constants, the lowest optical mode at Γ is 62 cm⁻¹, with 100% of its kinetic energy on F (65% on F2 and 35% on F1); and the lowest mode of the waves that double the cell, at q = (1/2, 0, 0), is 67 cm⁻¹, moving the atoms mostly along c, with 53% of its kinetic energy on F (29% on F2 and 24% on F1) and 47% on Mn. A mode can be low because its atoms are heavy, so these shares needn't show which atom is held most loosely.", "At 600 K its phonons are strongly damped. Heat then also shifts their frequencies, which is left out, and can change the value by a third or more.", "A separate calculation of its harmonic spectrum, by frozen waves, found no imaginary mode at its own wavevectors.", "The remaining notes are on the crystal's structure and ground state.", "The magnetic order is undecided, since the lowest states are too close to rank with confidence.", "The gap depends on the order: in r²SCAN+U and on the same k-points, another state, with opposed spins and no net moment, has a gap that is 0.14 eV wider."]}, "run_times": {"this_property": ["Drawing of randomly displaced supercells: 2 s on 4 vCPUs (Intel Xeon).", "r²SCAN+U single point, 122 runs (spin-polarised): from 10 s (48 atoms, 12 k-points) to 56 s (60 atoms, 36 k-points) on 16 vCPUs (AMD EPYC), summing to 43 min.", "PBEsol+U single point, 5 runs (12 atoms, spin-polarised): from 5 s (36 k-points, light settings) to 19 s (294 k-points) on 4 vCPUs (AMD EPYC), summing to 48 s.", "PBEsol+U search for the lowest filling of the orbitals, 2 runs (12 atoms, 24 k-points, spin-polarised, light settings): 4 to 5 s each on 4 vCPUs (AMD EPYC).", "PBEsol+U relaxation (12 atoms, 72 k-points, spin-polarised, 6 steps): 14 s on 4 vCPUs (AMD EPYC).", "PBEsol+U single point with band energies, 2 runs (12 atoms, 294 k-points, spin-polarised): 9 s (bands at 26 k-points) and 15 s (bands at 153 k-points) on 16 vCPUs (AMD EPYC).", "PBEsol+U DFPT permittivity and Born charges with their ground state (12 atoms, 120 k-points, further k-points of its own for the field's response, spin-polarised): 18 s on 16 vCPUs (AMD EPYC).", "phono3py and FourPhonon, phonon Boltzmann transport with three-phonon scattering and randomly sampled four-phonon processes, after a fit of force constants to given forces (12 atoms, 729 three-phonon q-points): 5.5 min on 16 vCPUs (Intel Xeon).", "Together these used 13 vCPU-hours."]}}